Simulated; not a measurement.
{"formula": "Mg2Ir2Ga", "space_group": "P4/mbm", "property": "relaxed structure and formation energy", "method": {"name": "r²SCAN", "program": "our DFT code", "known_error": "On alloys and other crystals with few anions or none in our tests, it missed measured formation enthalpies by 0.05 eV per atom and volumes by 1.5% on average. Its competing phases and elements may have used one too. Put on one zero, their energies agreed within 0.13 meV per atom in nine of ten, but about one magnetic run in fifty ended in another state."}, "notes": ["A learned potential took the relaxation's first steps, and DFT finished it. No distortion of lower symmetry was looked for, except any that an order of spins or orbitals brings, so the crystal may be unstable against one.", "The values with spin–orbit coupling rest on a further run, with no atom moved. All the others leave it out. In our tests on six compounds, our DFT code and VASP differed by 0.01 eV per atom on average in the coupling's effect on the formation energy.", "The hull is built from a list of measured and predicted phases of these elements, in the same method. Most of those were relaxed by a learned potential and then loosely by DFT, which in a few left the potential's cell as it was.", "In our tests the cohesive energies of 22 transition metals missed by 0.4 eV per atom on average, and a compound carries its elements' errors in proportion.", "The states at the Fermi level are averaged over about 0.1 eV.", "The formation energy is relative to hcp Mg, fcc Ir and α-Ga.", "Our list of phases has no other structure of this formula, so none was compared."], "values": {"formation_energy_eV_per_atom": -0.523, "energy_above_hull_meV_per_atom": 0, "cohesive_energy_eV_per_atom": 4.63, "band_gap_eV": 0.0, "states_at_fermi_level_per_eV_per_atom": 0.16, "unenhanced_sommerfeld_coefficient_mJ_per_K2_per_mol_of_atoms": 0.38, "density_g_per_cm3": 9.97, "volume_Å3_per_atom": 16.75, "magnetic_order": "none", "formation_energy_with_spin_orbit_eV_per_atom": -0.499, "band_gap_with_spin_orbit_eV": 0.0, "states_at_fermi_level_with_spin_orbit_per_eV_per_atom": 0.17, "dimensions_of_bonding": 3, "is_polar": false, "nearest_neighbours_Å": {"Ir–Ga": 2.44, "Mg–Ir": 2.72}, "neighbours": {"Mg": "6 Ir (2 at 2.72 and 4 at 2.85 Å), 5 Mg (1 at 2.95 and 4 at 3.34 Å) and 4 Ga at 3.16 Å", "Ir": "2 Ga at 2.44 Å, 1 Ir at 2.51 Å and 6 Mg (2 at 2.72 and 4 at 2.85 Å)", "Ga": "4 Ir at 2.44 Å and 8 Mg at 3.16 Å [distorted cuboctahedron]"}, "lowest_mixture_of_other_formulas": [{"formula": "Mg3Ir2Ga", "space_group": "Fd-3m", "share_of_atoms": 0.6, "formation_energy_eV_per_atom": -0.487, "structure_is_by_analogy": true}, {"formula": "MgIr2Ga", "space_group": "Fm-3m", "share_of_atoms": 0.4, "formation_energy_eV_per_atom": -0.51, "structure_is_from": "the Materials Project"}], "energy_above_that_mixture_meV_per_atom": -27}, "structure": {"cell": {"a": 6.329, "c": 4.18}, "sites": [["Mg", "4g", 0.1647, 0.6647, 0], ["Ir", "4h", 0.36, 0.86, 0.5], ["Ga", "2b", 0, 0, 0.5]], "relaxed_in": "r²SCAN", "before_relaxation": {"source": "a calculated one from the Open Quantum Materials Database", "space_group": "P4/mbm", "cell": {"a": 6.382, "c": 4.201}, "sites": [["Mg", "4g", 0.1644, 0.6644, 0], ["Ir", "4h", 0.3599, 0.8599, 0.5], ["Ga", "2b", 0, 0, 0.5]]}}, "notes_on_the_results": {"notes": ["The relaxed crystal is itself among the listed phases, one from OQMD.", "No lower state came from starting with parallel spins."]}, "run_times": {"relaxation_and_ground_state": ["The learned potential PET-MAD, first guess at the structure, which DFT may not use (10 atoms): 13 s on 4 vCPUs (AMD EPYC).", "Our DFT code, r²SCAN single point, 5 runs (10 atoms): from 8 s (180 k-points, light settings) to 14 s (180 k-points, spin-polarised, light settings) on 4 vCPUs (AMD EPYC), summing to 62 s.", "Our DFT code, r²SCAN relaxation (10 atoms, 216 k-points, 6 steps): 21 s on 4 vCPUs (AMD EPYC).", "Our DFT code, r²SCAN relaxation (10 atoms, 512 k-points, 4 steps): 11 s on 16 vCPUs (AMD EPYC).", "Our DFT code, r²SCAN single point with band energies (10 atoms, 300 k-points, bands at 153 k-points): 9 s on 16 vCPUs (AMD EPYC).", "Our DFT code, r²SCAN single point with density of states (10 atoms, 175 k-points, 1,400-point k-mesh for the density of states): 7 s on 16 vCPUs (AMD EPYC).", "Our DFT code, r²SCAN+SOC single point with density of states (10 atoms, 175 k-points, 1,400-point k-mesh for the density of states): 27 s on 16 vCPUs (AMD EPYC).", "Together these used 21 vCPU-minutes."]}}